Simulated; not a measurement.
{"formula": "Mg5Au4Sn", "space_group": "P4/mmm", "property": "electric field gradients and quadrupole couplings", "method": {"name": "r²SCAN", "program": "dft", "known_error": "These runs use's own PAW data, which differ from the ground state's."}, "notes": ["The gradients are for atoms at rest. Vzz is the tensor's principal value of largest size. A coupling is the size of eQVzz/h, for the isotope's tabulated quadrupole moment Q (Stone, IAEA, INDC(NDS)-0833, 2021). A site's number counts its element's sites in the structure's order.", "Spin–orbit coupling is left out, which can move the gradients at and beside Au and Sn. In our tests it moved some heavy elements' by next to nothing, and Bi's in Bi₂Se₃ by over half."], "caution": "Some of these results are doubtful; see the notes after them.", "values": {"sites": {"Mg1": {"Vzz_1e21_V_per_m2": 0.06, "asymmetry": 0.0, "isotope": "25Mg", "quadrupole_coupling_size_MHz": 0.311, "highest_NQR_line_MHz": 0.093}, "Mg2": {"Vzz_1e21_V_per_m2": 0.13, "asymmetry": 0.0, "isotope": "25Mg", "quadrupole_coupling_size_MHz": 0.647, "highest_NQR_line_MHz": 0.194}, "Mg3": {"Vzz_1e21_V_per_m2": 0.3, "asymmetry": 0.0, "isotope": "25Mg", "quadrupole_coupling_size_MHz": 1.45, "highest_NQR_line_MHz": 0.435}, "Au1": {"Vzz_1e21_V_per_m2": -1.76, "asymmetry": 0.0, "Vzz_axis": "along c", "isotope": "197Au", "quadrupole_coupling_size_MHz": 23.3, "highest_NQR_line_MHz": 11.7}, "Au2": {"Vzz_1e21_V_per_m2": 3.65, "asymmetry": 0.0, "Vzz_axis": "along c", "isotope": "197Au", "quadrupole_coupling_size_MHz": 48.3, "highest_NQR_line_MHz": 24.2}, "Sn": {"Vzz_1e21_V_per_m2": -5.86, "asymmetry": 0.0}}}, "structure": {"cell": {"a": 3.289, "c": 17.306}, "sites": [["Mg", "1a", 0, 0, 0], ["Mg", "2g", 0, 0, 0.1866], ["Mg", "2g", 0, 0, 0.3724], ["Au", "2h", 0.5, 0.5, 0.0936], ["Au", "2h", 0.5, 0.5, 0.2808], ["Sn", "1d", 0.5, 0.5, 0.5]], "relaxed_in": "r²SCAN", "starting_structure": "a calculated one from the Alexandria database"}, "ground_state": {"method": "r²SCAN", "program": "dft", "energy_above_hull_meV_per_atom": 37, "magnetic_order": "none"}, "notes_on_the_results": {"notes": ["At Au1, a coarser mesh of k-points changes the gradient by 23%.", "At Au2, a coarser mesh of k-points changes the gradient by 8%.", "By Löwdin's projections in the DFT code, Au1's d orbitals hold 9.83 electrons, and dxy + dx²−y² − (dxz + dyz)/2 − dz² is 0.00, with z along the axis of Vzz; Au2's d orbitals hold 9.83 electrons, and dxy + dx²−y² − (dxz + dyz)/2 − dz² is 0.00, with z along the axis of Vzz. These counts move charge from anions to cations, so they compare only between sites with like neighbours, and to about 0.03 electron. A positive imbalance makes Vzz more positive, but uneven p orbitals, which aren't counted, often outweigh it.", "The gradient at Au1 and Au2 is less sure than the known error says. Those of linear gold(I) were 11 to 38% too small, and those of square-planar gold(III) up to 1.9 mm/s off, most of all where the measured one is near zero.", "At Mg1, Mg2, Mg3 and Sn, a coarser mesh of k-points may change the gradient by up to a quarter, or by 0.04 × 10²¹ V/m² where it is small."]}, "run_times": {"this_property": ["r²SCAN single point with electric field gradients (10 atoms, 2,166 k-points): 1.7 min on 4 vCPUs (Intel Xeon).", "r²SCAN single point with electric field gradients on a coarser k-mesh as a check (10 atoms, 1,024 k-points): 69 s on 4 vCPUs (Intel Xeon).", "r²SCAN single point (10 atoms, 484 k-points): 25 s on 4 vCPUs (AMD EPYC).", "Together these used 13 vCPU-minutes."]}}